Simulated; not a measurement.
{"formula": "SnS", "space_group": "P-1", "property": "electric field gradients and quadrupole couplings", "method": {"name": "r²SCAN+rVV10", "program": "dft", "known_error": "In our tests on 74 crystals, 83 quadrupole couplings of various elements lay typically 10% from the measured ones, and within 25% four times in five, though small ones can be far off."}, "notes": ["The gradients are for atoms at rest. Vzz is the tensor's principal value of largest size. A coupling is the size of eQVzz/h, for the isotope's tabulated quadrupole moment Q (Stone, IAEA, INDC(NDS)-0833, 2021). A site's number counts its element's sites in the structure's order.", "Spin–orbit coupling is left out, which can move the gradients at and beside Sn. In our tests it moved some heavy elements' by next to nothing, and Bi's in Bi₂Se₃ by over half."], "caution": "Some of these results are doubtful; see the notes after them.", "values": {"sites": {"Sn1": {"Vzz_1e21_V_per_m2": -16.3, "asymmetry": 0.37}, "Sn2": {"Vzz_1e21_V_per_m2": -14.3, "asymmetry": 0.21}, "S1": {"Vzz_1e21_V_per_m2": -2.71, "asymmetry": 0.88, "Vzz_axis": "at 48° to its shortest bond (to Sn)", "isotope": "33S", "quadrupole_coupling_size_MHz": 4.54, "highest_NQR_line_MHz": 2.55}, "S2": {"Vzz_1e21_V_per_m2": -2.84, "asymmetry": 0.83, "Vzz_axis": "at 61° to its shortest bond (to Sn)", "isotope": "33S", "quadrupole_coupling_size_MHz": 4.76, "highest_NQR_line_MHz": 2.64}}}, "structure": {"cell": {"a": 5.819, "b": 5.918, "c": 6.058, "alpha": 77.24, "beta": 77.13, "gamma": 89.79}, "sites": [["Sn", "2i", 0.2207, 0.4695, 0.2477], ["Sn", "2i", 0.2765, 0.0718, 0.7425], ["S", "2i", 0.2009, 0.9203, 0.1925], ["S", "2i", 0.3005, 0.5074, 0.804]], "relaxed_in": "r²SCAN+rVV10", "starting_structure": "a calculated one from the Alexandria database"}, "ground_state": {"method": "r²SCAN+rVV10", "program": "dft", "energy_above_hull_meV_per_atom": 17, "magnetic_order": "none"}, "notes_on_the_results": {"notes": ["By Löwdin's projections, S1's p orbital along the axis of Vzz holds 1.60 electrons, and the two across it 1.51 each on average; S2's p orbital along the axis of Vzz holds 1.61 electrons, and the two across it 1.51 each on average. These counts move charge from anions to cations, so they compare only between sites with like neighbours, and to about 0.03 electron. In our tests an imbalance of under 0.2 electron followed the gradient poorly.", "Where the asymmetry is near 1, Vzz's sign and axis say little.", "The remaining notes are on the crystal's structure and ground state.", "The crystal lies 17 meV per atom above another structure of this formula, a measured one (COD 8104281) in space group Pnma.", "At its size, the gap in r²SCAN+rVV10 is typically 20 to 40% too narrow, by our tests, and can be under half the real one."]}, "run_times": {"this_property": ["r²SCAN+rVV10 single point with electric field gradients (8 atoms, 200 k-points): 8 s on 16 vCPUs (AMD EPYC).", "r²SCAN+rVV10 single point (8 atoms, 200 k-points): 10 s on 16 vCPUs (AMD EPYC).", "Together these used 4.8 vCPU-minutes."]}}